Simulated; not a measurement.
{"formula": "Ba2InSbSe5", "space_group": "Cmc2_1", "property": "relaxed structure and ground state", "method": {"name": "optB86b-vdW", "program": "VASP 6.6.1", "in_general": "The crystal is relaxed with density functional theory in VASP, a plane-wave PAW code, using optB86b-vdW, a nonlocal van der Waals functional, with spin. DFT starts from a learned potential's guess (PET-MAD or PET-OMat) where that lies near the starting structure, and from the starting structure too where the guess goes far. A few collinear magnetic orders are tried wherever a moment survives, and the relaxation keeps the starting symmetry unless such an order lowers it. All this is at 0 K, for perfectly ordered crystals, without zero-point energy, spin–orbit coupling or a Hubbard U. VASP gives the energies, forces and stresses, and our own optimiser moves the atoms and the cell, with the stress corrected for the finite cutoff."}, "structure": {"cell": {"a": 4.316, "b": 19.011, "c": 13.104}, "sites": [["Ba", "4a", 0, 0.1139, 0], ["Ba", "4a", 0, 0.1293, 0.3775], ["In", "4a", 0, 0.4397, 0.2419], ["Sb", "4a", 0, 0.2176, 0.6662], ["Se", "4a", 0, 0.0452, 0.6275], ["Se", "4a", 0, 0.2839, 0.0233], ["Se", "4a", 0, 0.3095, 0.3233], ["Se", "4a", 0, 0.3564, 0.6865], ["Se", "4a", 0, 0.496, 0.915]], "relaxed_in": "optB86b-vdW", "starting_structure": "a measured one from the Crystallography Open Database", "before_relaxation": {"space_group": "Cmc2_1", "cell": {"a": 4.305, "b": 18.968, "c": 13.034}, "sites": [["Ba", "4a", 0, 0.1133, 0], ["Ba", "4a", 0, 0.128, 0.3789], ["In", "4a", 0, 0.4389, 0.238], ["Sb", "4a", 0, 0.2205, 0.6642], ["Se", "4a", 0, 0.0442, 0.6281], ["Se", "4a", 0, 0.2834, 0.0225], ["Se", "4a", 0, 0.3099, 0.3173], ["Se", "4a", 0, 0.3561, 0.6868], ["Se", "4a", 0, 0.4982, 0.9101]]}}, "values": {"volume_Å3_per_atom": 29.86, "density_g_per_cm3": 5.6, "formation_energy_eV_per_atom": -1.232, "band_gap_eV": 0.74, "least_direct_gap_eV": 1.13, "magnetic_order": "none"}, "measured": ["Measured at 153 K: a = 4.305 Å, b = 18.968 Å and c = 13.034 Å (Hao et al., Journal of Solid State Chemistry, 2012; COD 1562734). The relaxed volume is 1.0% larger. In the measured cell, the relaxed fractional coordinates put every atom within 0.06 Å of its measured place."], "notes_on_the_results": {"notes": ["Relaxed Ba₂InSbSe₅: space group Cmc2_1, 18 atoms in the primitive cell, 29.86 Å³ per atom, 5.60 g/cm³", "Neighbours: Ba1 and Ba2 have 8 Se at 3.25 to 3.65 Å. In has 4 Se (1 at 2.58, 2 at 2.64 and 1 at 2.69 Å) [InSe₄ tetrahedron, angles 95 to 117°]. Sb has 6 Se at 2.65 to 3.32 Å [SbSe₆ octahedron, uneven bonds, angles 84 to 98°]. Se1 has 2 In at 2.64 Å (109° apart), 1 Sb at 3.32 Å and 2 Ba at 3.45 and 3.65 Å. Se2 has 2 Sb at 2.86 Å (98° apart) and 3 Ba (1 at 3.25 and 2 at 3.32 Å). Se3 has 1 In at 2.69 Å, 2 Sb at 3.03 Å and 3 Ba (2 at 3.48 and 1 at 3.50 Å). Se4 has 1 Sb at 2.65 Å and 4 Ba (2 at 3.31 and 2 at 3.32 Å). Se5 has 1 In at 2.58 Å and 4 Ba (2 at 3.25 and 2 at 3.30 Å). The shortest In–Sb distance is 3.82 Å.", "Formation energy: −1.232 eV per atom, from bcc Ba (space group Im-3m), tetragonal In (space group I4/mmm), rhombohedral Sb (space group R-3m) and trigonal Se (space group P3_121).", "Magnetism: no moments survive from a start with parallel spins.", "Band gap (optB86b-vdW): 0.74 eV, indirect, from a point near k = (0.27, 1, 0) to Γ. The least direct gap is 1.13 eV, at Γ. Here k is in the reciprocal axes of the conventional cell."]}, "run_times": {"this_calculation": ["VASP, optB86b-vdW single point, 2 runs (18 atoms): 2.9 min (81 k-points) and 5.8 min (10 k-points, spin-polarised, light settings) on 32 vCPUs (AMD EPYC).", "The learned potential PET-OMat, finite-difference Hessian to precondition DFT's relaxation (18 atoms): 11 s on 4 vCPUs (AMD EPYC).", "VASP, optB86b-vdW relaxation (18 atoms, 20 k-points, 4 steps): 17 min on 32 vCPUs (AMD EPYC).", "VASP, optB86b-vdW single point with band energies (18 atoms, 81 k-points, bands at 81 k-points): 10 min on 32 vCPUs (AMD EPYC).", "Together these used 19 vCPU-hours."]}}